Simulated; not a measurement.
{"formula": "ScZrAu2", "space_group": "P4/mmm", "property": "Mössbauer parameters", "of": {"nucleus": "197Au"}, "method": {"name": "r²SCAN", "program": "dft", "known_error": "Those of linear gold(I) were 11 to 38% too small, and those of square-planar gold(III) up to 1.9 mm/s off, most of all where the measured one is near zero. These runs use the DFT code's usual PAW data, as the ground state did."}, "notes": ["The hyperfine field rests on the calculated magnetic order, leaves out its orbital and dipolar parts, which can be as large, and isn't given as a value. It has hardly been tested at this nucleus, and may be several times off.", "Spin–orbit coupling is left out, which can move the gradients at and beside Au. In our tests it moved some heavy elements' by next to nothing, and Bi's in Bi₂Se₃ by over half.", "The gradients are those of the magnetic state, whose order, uneven filling of the orbitals or slight distortion can give a site a gradient or an asymmetry that the structure's symmetry forbids.", "The line was fitted to shifts from −1.47 to +2.45 mm/s, so one outside that range may be further off."], "caution": "The crystal's structure or ground state is in some doubt; see the notes after the results.", "structure": {"cell": {"a": 4.863, "c": 3.334}, "sites": [["Sc", "1a", 0, 0, 0], ["Zr", "1c", 0.5, 0.5, 0], ["Au", "2e", 0, 0.5, 0.5]], "relaxed_in": "r²SCAN", "starting_structure": "a calculated one from the Alexandria database"}, "values": {"sites": {"Au": {"isomer_shift_mm_per_s": null, "quadrupole_splitting_mm_per_s": 0.66, "Vzz_1e21_V_per_m2": 5.76, "asymmetry": 0.68, "Vzz_axis": "at right angles to c", "contact_hyperfine_field_T": null}}}, "ground_state": {"method": "r²SCAN", "program": "dft", "energy_above_hull_meV_per_atom": 68, "magnetic_order": "antiferromagnetic"}, "notes_on_the_results": {"notes": ["The parameters are for atoms at rest. Velocities are for the γ ray of 77.3 keV. The splitting has the sign of eQVzz, for the ground level's tabulated quadrupole moment Q of +547 mb (Stone, IAEA, INDC(NDS)-0833, 2021).", "At Au the isomer shift comes out as +5.59 mm/s.", "At Au the calculation gives a contact hyperfine field of zero.", "By Löwdin's projections in the DFT code, Au's d orbitals hold 9.57 electrons, and dxy + dx²−y² − (dxz + dyz)/2 − dz² is −0.01, with z along the axis of Vzz. These counts move charge from anions to cations, so they compare only between sites with like neighbours, and to about 0.03 electron. A positive imbalance makes Vzz more positive, but uneven p orbitals, which aren't counted, often outweigh it.", "The isomer shift is against a source in Pt, from the density at the nucleus by a straight line that is fitted to the measured shifts of 12 sites. It misses those by nearly a fifth of their range, so the shift isn't given as a value.", "The remaining notes are on the crystal's structure and ground state.", "Another structure of this formula, one built by analogy with a form of ScZrSi₂, in space group Amm2, lies 56 meV per atom below the crystal.", "DFT often gives a metal weak moments that the real one lacks, so this one's may not be real."]}, "run_times": {"this_property": ["r²SCAN single point with electric field gradients (8 atoms, 2,448 k-points, spin-polarised): 57 s on 16 vCPUs (Intel Xeon).", "r²SCAN single point with electric field gradients on a coarser k-mesh as a check (8 atoms, 1,176 k-points, spin-polarised): 4.5 min on 4 vCPUs (Intel Xeon).", "r²SCAN single point (8 atoms, 1,300 k-points, spin-polarised): 38 s on 16 vCPUs (Intel Xeon).", "Together these used 43 vCPU-minutes."]}}